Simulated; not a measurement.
{"formula": "Mg2RuH4", "space_group": "Cmcm", "property": "lattice thermal conductivity", "of": {"temperature_K": 300}, "method": {"name": "the phonons' Boltzmann equation with three-phonon, four-phonon and isotope scattering, and wave-like tunnelling between branches, on forces from r²SCAN", "program": "The DFT code, and phono3py 4.13, with our own scripts for the force constants, the four-phonon rates and the isotopes' scattering", "known_error": "In our test of r²SCAN near 300 K on 44 crystals that are bonded in three dimensions, it lay typically 13% above single crystals' measured values and 50% above polycrystals', and one in ten was off by a factor of 2. None of those was a metal or a magnet, or held hydrogen. Our first tests had four-phonon rates from the quartic constants alone. With this record's method, on r²SCAN's or r²SCAN+rVV10's forces from the DFT code, 68 crystals' conductivities near 300 K lay a median of 12% above their measured values, and missed them by a factor of 1.3 on average. Most of those have no molecular ion."}, "notes": ["The conductivity is a mean over directions, for the perfect lattice as it is at 0 K, whether or not that survives to this temperature.", "The force constants were fitted to the forces in 100 randomly displaced supercells, with Born charges found by perturbation theory with r²SCAN.", "The strongest bonds set the cubic forces' share, which says little of a loosely held atom.", "The carriers' medians are weighted by the heat that each mode carries, and that of the free path needn't be the product of the other two. These medians follow whichever modes still carry the heat, so more scattering can raise them.", "Branches are counted from the lowest at each wavevector.", "The phonons' mesh has 630 wavevectors, and a listed mode's share of the heat is that of all its equivalent wavevectors together. The modes nearest Γ also stand for the longer waves that the mesh misses, so their shares, and those of the lowest frequencies, depend on the mesh.", "Tunnelling between branches is in the conductivity, and is left out of the shares of the heat and of the medians.", "Hydrogen's zero-point motion is large, and its effect on the force constants is left out. In our test, r²SCAN gave LiH 1.5 times its measured conductivity, and NaH 3 times a pressed pellet's.", "Wavevectors q are in the reciprocal axes of the conventional cell.", "The remaining notes are on the crystal's structure and ground state.", "The gap in r²SCAN is typically 20 to 30% too narrow, by our tests."], "values": {"conductivity_W_per_m_K": 7.2, "conductivity_by_axis_W_per_m_K": {"a": 5.8, "b": 7.0, "c": 8.9}, "isotopically_pure_conductivity_W_per_m_K": 7.4, "conductivity_in_100_nm_grains_W_per_m_K": 5.0, "conductivity_by_axis_within_one_100_nm_grain_W_per_m_K": {"a": 4.3, "b": 4.5, "c": 6.3}, "frequency_below_which_heat_is_carried_in_100_nm_grains_cm-1": {"50%": 96, "90%": 236}, "percent_of_heat_by_the_lowest_three_branches_in_100_nm_grains": 75, "lattice_thermal_diffusivity_mm2_per_s": 3.1, "isochoric_heat_capacity_MJ_per_m3_K": 2.32, "heat_carriers": {"median_free_path_nm": 29, "median_speed_km_per_s": 3.5, "median_lifetime_ps": 7.7, "percent_of_heat_capacity_that_carries_half_the_heat": 1.4}, "frequency_below_which_heat_is_carried_cm-1": {"50%": 78, "90%": 192}, "percent_of_heat_by_frequency_cm-1": {"0 to 50": 29, "50 to 100": 37, "100 to 150": 19, "150 to 200": 6, "200 to 250": 3, "250 to 300": 3, "over 300": 3}, "percent_of_heat_by_branch": {"1": 25, "2": 32, "3": 25, "4": 3, "5": 2, "6": 1, "7 to 42": 11}, "modes_that_carry_the_most_heat": [{"branch": 2, "at": "q = (0, 0, 1/9)", "equivalent_wavevectors": 2, "frequency_cm-1": 30, "speed_km_per_s": 3.9, "lifetime_ps": 110, "percent_of_heat": 4.4}, {"branch": 2, "at": "q = (0, 1/5, 0)", "equivalent_wavevectors": 2, "frequency_cm-1": 31, "speed_km_per_s": 3.8, "lifetime_ps": 95, "percent_of_heat": 3.8}, {"branch": 3, "at": "q = (0, 1/5, 1/9)", "equivalent_wavevectors": 4, "frequency_cm-1": 69, "speed_km_per_s": 5.9, "lifetime_ps": 18, "percent_of_heat": 2.8}, {"branch": 3, "at": "q = (0, 1/5, 0)", "equivalent_wavevectors": 2, "frequency_cm-1": 47, "speed_km_per_s": 5.7, "lifetime_ps": 25, "percent_of_heat": 2.2}, {"branch": 3, "at": "q = (1/7, 1/5, 1/9)", "equivalent_wavevectors": 8, "frequency_cm-1": 78, "speed_km_per_s": 5.5, "lifetime_ps": 9.1, "percent_of_heat": 2.1}, {"branch": 3, "at": "q = (1/7, 0, 0)", "equivalent_wavevectors": 2, "frequency_cm-1": 35, "speed_km_per_s": 5.0, "lifetime_ps": 32, "percent_of_heat": 1.8}, {"branch": 1, "at": "q = (1/7, 1/5, 1/9)", "equivalent_wavevectors": 8, "frequency_cm-1": 42, "speed_km_per_s": 3.5, "lifetime_ps": 18, "percent_of_heat": 1.6}, {"branch": 2, "at": "q = (1/7, 0, 1/9)", "equivalent_wavevectors": 4, "frequency_cm-1": 40, "speed_km_per_s": 3.8, "lifetime_ps": 25, "percent_of_heat": 1.5}], "heat_capacity_weighted_anharmonic_linewidth_percent_of_frequency": 3.5, "cubic_forces_at_classical_thermal_displacements_percent_of_harmonic": 18, "four_phonon_percent_of_heat_carrying_phonons_scattering": 12, "tunnelling_percent_of_conductivity": 4}, "structure": {"cell": {"a": 6.973, "b": 8.359, "c": 4.79}, "sites": [["Mg", "8g", 0.2095, 0.1413, 0.25], ["Ru", "4c", 0, 0.8677, 0.25], ["H", "8f", 0, 0.2785, 0.5155], ["H", "8g", 0.2405, 0.8875, 0.25]], "relaxed_in": "r²SCAN", "starting_structure": "a measured one, of the deuterated compound, from the Crystallography Open Database"}, "ground_state": {"method": "r²SCAN", "program": "dft", "energy_above_hull_meV_per_atom": 0, "magnetic_order": "none"}, "notes_on_the_results": {"notes": ["The isotopes' scattering is by Tamura's formula, with each atom's density of modes from our own sum over 23,809 wavevectors, in place of phono3py's widths.", "The four-phonon rates are our own sum of the golden rule. Beside the quartic constants, their amplitude has the cubic ones in second order, which cancel much of the quartic term where stiff bonds swing.", "Resonances, which the three-phonon rates already count, are subtracted from the four-phonon ones, and a rate that then falls below zero is set to zero.", "The conductivity would be 15% higher without four-phonon scattering, and 1% lower in the relaxation-time approximation.", "Our own correction for the longest sound waves, which phono3py's mesh samples poorly, gives 14% of the conductivity.", "The grains' walls are taken to scatter every phonon. The conductivity in grains includes 0.28 W/(m K) of tunnelling, which was calculated again with the walls' scattering added to the modes' widths. The values by axis within one grain include tunnelling.", "Tunnelling isn't calculated again for the mean values without four-phonon scattering and with one isotope of each element, but is held at 0.28 W/(m K).", "By the fitted force constants, the lowest optical mode at Γ is 141 cm⁻¹, moving the atoms mostly along a, with 97% of its kinetic energy on Mg; and the lowest mode of the waves that double the cell, at q = (1/2, 1/2, 0), is 62 cm⁻¹, with 73% of its kinetic energy on Ru and 24% on Mg. A mode can be low because its atoms are heavy, so these shares needn't show which atom is held most loosely.", "A separate calculation of its harmonic spectrum, by frozen waves, found no imaginary mode at its own wavevectors."]}, "run_times": {"this_property": ["Drawing of randomly displaced supercells: 2 s on 4 vCPUs (AMD EPYC).", "r²SCAN single point, 98 runs: from 5 s (56 atoms, 12 k-points) to 26 s (70 atoms, 36 k-points) on 16 vCPUs, summing to 16 min.", "r²SCAN single point, 6 runs: from 14 s (42 atoms, 16 k-points) to 20 s (56 atoms, 2×2×2 k-mesh) on 4 vCPUs (AMD EPYC), summing to 1.7 min.", "r²SCAN DFPT permittivity and Born charges with their ground state (14 atoms, 96 k-points, further k-points of its own for the field's response): 15 s on 16 vCPUs (AMD EPYC).", "phono3py and our own script, phonon Boltzmann transport with three-phonon scattering and randomly sampled four-phonon processes, after a fit of force constants to given forces (14 atoms, 630 three-phonon q-points): 20 min on 16 vCPUs (AMD EPYC).", "Together these used 9.6 vCPU-hours."]}}